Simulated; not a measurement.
{"material": "amorphous As₄₁S₅₉", "family": "infrared chalcogenide glasses", "design": {"base": "As", "second": "S", "second_percent": 59, "third": null, "third_percent": 0, "fourth": null, "fourth_percent": 0}, "nominal_atomic_percent": {"As": 41.0, "S": 59.0}, "method": "One cell of this glass, which learned potentials quenched from the melt and DFT then relaxed. One cell's values scatter about the glass's. The melts were cooled under a load, which was chosen to bring six trial glasses near their measured densities. So fast a quench leaves more disorder than a real glass has, and the composition may really crystallise or unmix. VASP then calculated the cells in r²SCAN+rVV10 at one k-point, without spin. A cell counts as relaxed if no force is over 0.15 eV/Å. A learned potential proposes how the ions follow a strain or a field, and directions in which it slides are pinned. That can leave one cell's modulus a fifth too high. The moduli are Voigt's averages, an upper bound. Neighbours are counted within 0.4 Å of the sum of their covalent radii but not across four-membered rings, and their means are over the atoms. The mean bond length averages each kind of bond's median. The formation energy is from the elements' crystals and molecules, whose runs had their own cutoff and k-meshes, with no correction. The electrons' responses are plain r²SCAN's. The spectrum is of independent electrons on a finer mesh, with the empty bands raised by HSE06's shift. Tauc's line is fitted where α is 100,000 to 400,000 per cm. The index is at 1550 nm, from that spectrum alone. The index leaves out the defects' absorption, below the Tauc gap or under 0.25 eV in r²SCAN. A nearly gapless cell's index can be a fifth from the others'.", "check_against_measurements": {"summary": "Against measurements on chalcogenide films and glasses, this method's mean error, and its root-mean-square error in a change, were: density 3% low and 4% (32 cases, and 1 with no value); Young's modulus 14% low and 20% (32 cases); index 7% high and 11% (18 cases); dielectric constant κ 4% high and 24% (8 cases, and 2 with no value); Tauc gap 22% low and 29% (27 cases). Over amorphous materials of all sorts, they were 1% high and 2% for 50 bond lengths, and 1% high and 13% for 53 coordination numbers. Between like materials the Tauc gap did no better than predicting no change. There were too few cases to judge dielectric constant κ. No formation energy or thermal conductivity was compared.", "properties": {"density": {"bar": "met", "least_change_taken_as_resolved": "10%"}, "Young's modulus": {"bar": "missed, with an error in a change of 20%, against a bar of 13% and 44% for predicting no change", "least_change_taken_as_resolved": "22%"}, "refractive index": {"bar": "missed, with an error in a change of 11%, against a bar of 3.5% and 22% for predicting no change", "least_change_taken_as_resolved": "13%"}, "mean bond length": {"bar": "missed, with an error in a change of 2.7% among films, against a bar of 2% and 22% for predicting no change", "least_change_taken_as_resolved": "4%"}, "mean coordination number": {"bar": "missed, with an error in a change of 13% (15% among films), against a bar of 10% and 69% for predicting no change", "least_change_taken_as_resolved": "17%"}}, "failed": {"Tauc gap, between like materials": "an error in a change of 29%, against a bar of 9% and 24% for predicting no change"}}, "atoms_in_the_cell": {"As": 42, "S": 60}, "density_g_per_cm3": 3.096, "youngs_modulus_gpa": 13.419, "mean_coordination": 2.412, "mean_bond_length_angstrom": 2.284, "formation_energy_ev_per_atom": -0.074, "bulk_modulus_gpa": 11.724, "shear_modulus_gpa": 5.125, "failures": [], "structure_from_the_learned_potential": {"cubic_cell_side_angstrom": 13.852, "positions_angstrom": {"As": [[2.54, 9.702, 4.096], [13.599, 4.918, 4.821], [7.194, 2.461, 7.244], [11.808, 3.641, 7.619], [0.487, 13.835, 3.901], [11.321, 8.929, 3.516], [3.31, 1.524, 5.531], [0.732, 6.518, 11.392], [9.555, 7.253, 12.59], [0.385, 7.256, 3.983], [7.076, 8.117, 6.753], [2.993, 3.776, 4.439], [9.456, 6.262, 2.374], [3.684, 0.157, 13.571], [0.515, 2.044, 1.217], [4.662, 6.846, 8.674], [9.628, 0.324, 10.349], [12.358, 7.763, 11.234], [12.218, 10.552, 0.468], [9.616, 9.883, 6.913], [9.88, 0.399, 2.481], [2.974, 3.221, 11.929], [13.521, 11.544, 8.62], [4.469, 1.785, 9.6], [13.094, 0.033, 10.977], [2.954, 8.084, 0.536], [0.372, 8.297, 8.207], [9.411, 12.858, 5.781], [7.67, 11.247, 1.816], [5.658, 11.273, 12.743], [5.062, 8.096, 11.567], [12.08, 11.588, 10.65], [8.003, 1.026, 13.081], [5.93, 13.172, 6.304], [9.035, 10.626, 12.161], [0.908, 12.047, 13.045], [13.035, 4.539, 13.56], [12.233, 0.35, 6.774], [6.004, 7.492, 1.269], [3.404, 10.695, 6.884], [6.136, 4.93, 3.675], [7.857, 4.377, 13.722]], "S": [[0.014, 4.361, 11.434], [4.011, 12.831, 7.447], [6.904, 6.538, 8.346], [7.638, 9.965, 8.0], [11.57, 12.817, 5.104], [10.931, 6.027, 11.265], [7.255, 11.686, 11.217], [2.306, 7.639, 5.07], [11.232, 2.22, 5.942], [5.447, 1.144, 4.977], [1.344, 6.551, 9.236], [4.57, 6.015, 10.771], [12.483, 2.366, 13.792], [4.577, 10.244, 4.971], [1.016, 4.278, 1.084], [6.321, 12.635, 0.642], [8.406, 0.255, 4.189], [11.59, 7.014, 2.24], [2.576, 3.064, 9.715], [4.75, 4.829, 5.426], [1.567, 4.393, 6.074], [5.16, 2.569, 11.661], [7.015, 0.349, 8.06], [10.187, 12.101, 9.574], [5.883, 7.17, 3.486], [3.043, 8.853, 12.272], [4.705, 8.983, 9.507], [9.488, 4.524, 3.874], [8.936, 10.831, 4.942], [12.913, 12.708, 0.358], [1.518, 11.013, 5.664], [9.752, 4.602, 7.912], [2.442, 12.422, 0.817], [13.412, 1.975, 3.264], [12.724, 8.468, 5.213], [12.351, 5.589, 6.549], [8.21, 1.545, 1.437], [12.914, 10.224, 2.588], [9.272, 7.756, 6.254], [0.341, 9.876, 13.369], [8.841, 8.715, 10.979], [2.024, 1.161, 12.4], [8.805, 3.007, 12.235], [11.563, 1.372, 9.969], [8.629, 3.218, 8.904], [9.763, 12.164, 1.611], [2.7, 0.359, 3.667], [4.656, 9.317, 1.461], [0.729, 13.418, 9.323], [7.926, 4.973, 5.103], [5.257, 3.289, 8.14], [9.92, 4.847, 0.698], [8.081, 9.677, 0.254], [4.288, 12.784, 11.754], [9.915, 13.763, 12.579], [7.646, 6.102, 12.267], [12.133, 8.188, 9.025], [0.52, 0.465, 6.12], [4.272, 6.212, 0.43], [1.187, 10.06, 9.429]]}}, "structure_relaxed_by_dft": {"cubic_cell_side_angstrom": 13.958, "positions_angstrom": {"As": [[2.611, 9.83, 4.12], [13.867, 5.012, 4.872], [7.301, 2.455, 7.349], [11.919, 3.632, 7.524], [0.461, 0.024, 3.962], [11.408, 9.008, 3.571], [3.289, 1.487, 5.623], [0.703, 6.558, 11.445], [9.664, 7.353, 12.719], [0.376, 7.451, 4.146], [7.207, 8.137, 6.834], [3.062, 3.817, 4.685], [9.591, 6.396, 2.403], [3.676, 0.15, 13.625], [0.409, 1.89, 1.208], [4.759, 6.872, 8.668], [9.682, 0.258, 10.504], [12.449, 7.858, 11.263], [12.332, 10.599, 0.544], [9.72, 9.975, 6.994], [9.831, 0.4, 2.494], [2.932, 3.249, 12.034], [13.55, 11.602, 8.673], [4.588, 1.808, 9.804], [13.163, 13.955, 11.038], [3.004, 8.098, 0.399], [0.367, 8.365, 8.259], [9.545, 12.943, 5.748], [7.648, 11.353, 1.795], [5.701, 11.379, 12.837], [5.112, 8.137, 11.575], [12.169, 11.636, 10.752], [8.12, 1.085, 13.157], [5.976, 13.264, 6.36], [9.062, 10.738, 12.271], [0.914, 12.095, 13.158], [13.339, 4.547, 13.69], [12.231, 0.301, 6.68], [6.001, 7.5, 1.331], [3.45, 10.794, 6.88], [6.137, 4.919, 3.79], [8.027, 4.44, 13.867]], "S": [[0.033, 4.376, 11.466], [4.156, 12.852, 7.619], [7.036, 6.568, 8.437], [7.766, 9.992, 8.104], [11.651, 13.0, 4.885], [11.048, 6.122, 11.388], [7.302, 11.809, 11.297], [2.292, 7.808, 5.229], [11.258, 2.222, 5.884], [5.451, 1.171, 5.101], [1.369, 6.638, 9.303], [4.637, 6.064, 10.78], [12.545, 2.446, 13.875], [4.653, 10.396, 4.968], [1.191, 4.054, 1.043], [6.371, 12.789, 0.578], [8.396, 0.232, 4.251], [11.761, 7.074, 2.351], [2.678, 3.071, 9.79], [4.874, 4.765, 5.639], [1.626, 4.519, 6.282], [5.131, 2.614, 11.917], [7.16, 0.315, 8.088], [10.211, 12.123, 9.755], [5.42, 7.035, 3.459], [3.054, 8.923, 12.271], [4.763, 9.017, 9.481], [9.466, 4.652, 3.883], [8.981, 10.911, 5.004], [12.962, 12.768, 0.296], [1.6, 11.233, 5.617], [9.871, 4.572, 8.012], [2.452, 12.505, 0.794], [13.37, 1.935, 3.234], [12.752, 8.628, 5.349], [12.354, 5.588, 6.412], [8.147, 1.536, 1.43], [12.994, 10.353, 2.682], [9.411, 7.829, 6.34], [0.349, 9.931, 13.554], [8.871, 8.796, 11.12], [1.986, 1.153, 12.5], [8.993, 3.079, 12.389], [11.605, 1.26, 9.96], [8.829, 3.113, 8.964], [9.752, 12.27, 1.623], [2.659, 0.525, 3.657], [4.662, 9.348, 1.433], [0.688, 13.476, 9.358], [7.969, 5.226, 5.126], [5.424, 3.305, 8.375], [10.08, 4.978, 0.727], [8.041, 9.793, 0.227], [4.29, 12.864, 11.83], [10.036, 13.877, 12.738], [7.763, 6.186, 12.431], [12.232, 8.189, 9.03], [0.457, 0.534, 6.168], [4.453, 6.343, 0.072], [1.136, 10.138, 9.501]]}}, "run_times": ["melt and quench on a learned NEP in LAMMPS, and an anneal on PET-MAD-S 1.6, 6 runs (98 to 102 atoms): 1,375 to 1,909 s each on 4 vCPUs (AMD EPYC).", "r²SCAN+rVV10 relaxation in VASP, 6 runs (98 to 102 atoms): 289 to 2,028 s each on 16 vCPUs (AMD EPYC, Intel Xeon).", "r²SCAN response to a field in VASP, 3 runs (98 to 102 atoms): 1,250 to 2,614 s each on 16 vCPUs (AMD EPYC).", "r²SCAN+rVV10 force constants in VASP, 3 runs (98 to 102 atoms): 585 to 1,014 s each on 16 vCPUs (AMD EPYC).", "r²SCAN+rVV10 elastic constants in VASP, 6 runs (98 to 102 atoms): 643 to 1,261 s each on 16 vCPUs (AMD EPYC, Intel Xeon).", "HSE06 levels in VASP, 4 runs (98 to 102 atoms): 165 to 289 s each on 16 vCPUs (AMD EPYC, Intel Xeon).", "r²SCAN optical spectrum in VASP, 4 runs (98 to 102 atoms): 806 to 880 s each on 16 vCPUs (AMD EPYC).", "r²SCAN response to a field in VASP, with no result: 110 s on 16 vCPUs (AMD EPYC)."]}